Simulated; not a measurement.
{"formula": "TiPN3", "space_group": "Amm2", "property": "lattice thermal conductivity", "of": {"temperature_K": 300}, "method": {"name": "the phonons' Boltzmann equation with three-phonon, four-phonon and isotope scattering, and wave-like tunnelling between branches, on forces from r²SCAN", "program": "The DFT code, phono3py 4.13 and FourPhonon 1.3, with our own scripts for the force constants", "known_error": "In our test of r²SCAN near 300 K on 44 crystals that are bonded in three dimensions, it lay typically 13% above single crystals' measured values and 50% above polycrystals', and one in ten was off by a factor of 2."}, "notes": ["The conductivity is a mean over directions, for the perfect lattice as it is at 0 K, whether or not that survives to this temperature.", "The force constants were fitted to the forces in 218 randomly displaced supercells, with Born charges found by perturbation theory with r²SCAN.", "The strongest bonds set the cubic forces' share, which says little of a loosely held atom.", "The carriers' medians are weighted by the heat that each mode carries, and that of the free path needn't be the product of the other two. These medians follow whichever modes still carry the heat, so more scattering can raise them.", "The carriers' speed along a direction is only its part that way, and the figures that name no direction are of the mean.", "Branches are counted from the lowest at each wavevector.", "The phonons' mesh has 2,926 wavevectors, and a listed mode's share of the heat is that of all its equivalent wavevectors together. The modes nearest Γ also stand for the longer waves that the mesh misses, so their shares, and those of the lowest frequencies, depend on the mesh.", "Tunnelling between branches is in the conductivity, and is left out of the shares of the heat and of the medians.", "The grains' walls are taken to scatter every phonon. The values by axis within one grain include tunnelling.", "The crystal is taken as perfectly ordered, and any mixing of its elements on one kind of site, as in a solid solution, would usually lower the conductivity, and greatly if their masses differ widely.", "An element's sites are numbered in the order in which the structure lists them.", "Wavevectors q are in the reciprocal axes of the conventional cell."], "caution": "The crystal's structure or ground state is in some doubt; see the notes after the results.", "values": {"conductivity_W_per_m_K": 20, "conductivity_by_axis_W_per_m_K": {"a": 29, "b": 21, "c": 10}, "isotopically_pure_conductivity_W_per_m_K": 20, "conductivity_in_100_nm_grains_W_per_m_K": 15, "conductivity_by_axis_within_one_100_nm_grain_W_per_m_K": {"a": 23, "b": 15, "c": 7.0}, "frequency_below_which_heat_is_carried_in_100_nm_grains_cm-1": {"50%": 175, "90%": 434}, "percent_of_heat_by_the_lowest_three_branches_in_100_nm_grains": 63, "lattice_thermal_diffusivity_mm2_per_s": 10, "isochoric_heat_capacity_MJ_per_m3_K": 2.0, "heat_carriers": {"median_free_path_nm": 19, "median_speed_km_per_s": 5.5, "median_lifetime_ps": 2.9, "percent_of_heat_capacity_that_carries_half_the_heat": 5.6}, "heat_carriers_along_the_best_direction": {"median_speed_km_per_s": 4.9, "median_lifetime_ps": 3.0, "percent_of_heat_capacity_that_carries_half_the_heat": 3.8}, "heat_carriers_along_the_worst_direction": {"median_speed_km_per_s": 4.0, "median_lifetime_ps": 3.6, "percent_of_heat_capacity_that_carries_half_the_heat": 1.3}, "frequency_below_which_heat_is_carried_cm-1": {"50%": 151, "90%": 400}, "percent_of_heat_by_frequency_cm-1": {"0 to 100": 31, "100 to 200": 36, "200 to 300": 16, "300 to 400": 7, "400 to 500": 4, "500 to 600": 3, "over 600": 3}, "percent_of_heat_by_branch": {"1": 27, "2": 33, "3": 9, "4": 12, "5": 6, "6": 3, "7 to 15": 10}, "modes_that_carry_the_most_heat": [{"branch": 2, "at": "q = (0, 1/11, 0)", "equivalent_wavevectors": 2, "frequency_cm-1": 32, "speed_km_per_s": 5.6, "lifetime_ps": 240, "percent_of_heat": 3.5}, {"branch": 2, "at": "q = (0, 1/11, 1/7)", "equivalent_wavevectors": 4, "frequency_cm-1": 41, "speed_km_per_s": 5.2, "lifetime_ps": 110, "percent_of_heat": 2.2}, {"branch": 2, "at": "q = (0, 0, 1/7)", "equivalent_wavevectors": 2, "frequency_cm-1": 26, "speed_km_per_s": 4.7, "lifetime_ps": 200, "percent_of_heat": 1.9}, {"branch": 1, "at": "q = (1/19, 0, 0)", "equivalent_wavevectors": 2, "frequency_cm-1": 27, "speed_km_per_s": 5.9, "lifetime_ps": 57, "percent_of_heat": 1.0}, {"branch": 2, "at": "q = (1/19, 0, 1/7)", "equivalent_wavevectors": 4, "frequency_cm-1": 44, "speed_km_per_s": 6.0, "lifetime_ps": 30, "percent_of_heat": 0.9}, {"branch": 2, "at": "q = (0, 2/11, 1/7)", "equivalent_wavevectors": 4, "frequency_cm-1": 69, "speed_km_per_s": 5.3, "lifetime_ps": 38, "percent_of_heat": 0.6}, {"branch": 3, "at": "q = (1/19, 0, 1/7)", "equivalent_wavevectors": 4, "frequency_cm-1": 88, "speed_km_per_s": 11, "lifetime_ps": 6.2, "percent_of_heat": 0.6}, {"branch": 3, "at": "q = (1/19, 0, 0)", "equivalent_wavevectors": 2, "frequency_cm-1": 79, "speed_km_per_s": 12, "lifetime_ps": 8.0, "percent_of_heat": 0.6}], "heat_capacity_weighted_anharmonic_linewidth_percent_of_frequency": 1.7, "cubic_forces_at_classical_thermal_displacements_percent_of_harmonic": 12, "four_phonon_percent_of_heat_carrying_phonons_scattering": 12, "tunnelling_percent_of_conductivity": 2}, "structure": {"cell": {"a": 2.825, "b": 5.312, "c": 8.491}, "sites": [["Ti", "2a", 0, 0, 0], ["P", "2b", 0.5, 0, 0.3471], ["N", "2a", 0, 0, 0.2353], ["N", "4e", 0.5, 0.2452, 0.9485]], "relaxed_in": "r²SCAN", "starting_structure": "a calculated one from the Alexandria database"}, "ground_state": {"method": "r²SCAN", "program": "dft", "energy_above_hull_meV_per_atom": 124, "magnetic_order": "none"}, "notes_on_the_results": {"notes": ["The conductivity would be 22% higher without four-phonon scattering, and 10% lower in the relaxation-time approximation.", "Our own correction for the longest sound waves, which phono3py's mesh samples poorly, gives 5% of the conductivity.", "By the fitted force constants, the lowest optical mode at Γ is 79 cm⁻¹, with 96% of its kinetic energy on N (68% on N2 and 28% on N1); and the lowest mode of the waves that double the cell, at the zone-boundary point q = (0, 0, 1), is 21 cm⁻¹, moving the atoms mostly along b, with 47% of its kinetic energy on N (46% on N2), 37% on Ti and 16% on P. Under 40 cm⁻¹ the fit can be off by tens of cm⁻¹, and can hide a weak instability. A mode can be low because its atoms are heavy, so these shares needn't show which atom is held most loosely.", "A separate calculation of its harmonic spectrum, by frozen waves, found no imaginary mode at its own wavevectors.", "The remaining notes are on the crystal's structure and ground state.", "The crystal lies 124 meV per atom above another structure of this formula, one from our own calculations in space group C2/c.", "At its size, the gap in r²SCAN is typically 20 to 40% too narrow, by our tests, and can be under half the real one."]}, "run_times": {"this_property": ["Drawing of randomly displaced supercells: 1 s on 4 vCPUs (AMD EPYC).", "r²SCAN single point, 218 runs: from 10 s (20 atoms, 18 k-points) to 30 s (30 atoms, 18 k-points) on 4 vCPUs (Intel Xeon), summing to 65 min.", "r²SCAN single point, 4 runs (30 atoms): from 9 s (45 k-points) to 17 s (36 k-points) on 16 vCPUs (Intel Xeon), summing to 54 s.", "r²SCAN DFPT permittivity and Born charges with their ground state (5 atoms, 324 k-points, further k-points of its own for the field's response): 32 s on 4 vCPUs (Intel Xeon).", "phono3py and FourPhonon, phonon Boltzmann transport with three-phonon scattering and randomly sampled four-phonon processes, after a fit of force constants to given forces (5 atoms, 2,926 three-phonon q-points): 8.2 min on 16 vCPUs (Intel Xeon).", "Together these used 6.8 vCPU-hours."]}}